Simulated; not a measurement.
{"formula": "VP5O15", "space_group": "P2_1/m", "property": "relaxed structure and formation energy", "method": {"name": "r²SCAN+rVV10", "program": "dft", "known_error": "On layered crystals in our tests, it missed measured formation enthalpies by 0.08 eV per atom and volumes by 1.9% on average. Its competing phases and elements may have used any of our builds. Put on one zero, their energies agreed within 0.13 meV per atom in nine of ten, but about one magnetic run in fifty ended in another state."}, "notes": ["A learned potential took the relaxation's first steps, and DFT finished it. No distortion of lower symmetry was looked for, except any that an order of spins or orbitals brings, so the crystal may be unstable against one.", "The hull is built from a list of measured and predicted phases of these elements, in the same method. Most of those were relaxed by a learned potential and then loosely by DFT, which in a few left the potential's cell as it was.", "In our tests the cohesive energies of 22 transition metals missed by 0.4 eV per atom on average, and a compound carries its elements' errors in proportion.", "The states at the Fermi level are averaged over about 0.1 eV.", "A label such as P1 counts that element's sites, in the structure's order.", "The formation energy is relative to bcc V, black P (measured enthalpies usually start from red P or else from white P, which lies higher) and O₂ molecules.", "Without a U, r²SCAN+rVV10 can turn an insulating oxide or halide with moments into a metal.", "r²SCAN+rVV10 can give a metal moments that are too large, or that the real one lacks, and can choose the wrong order."], "caution": "Some of these results are doubtful; see the notes after them.", "values": {"formation_energy_eV_per_atom": -2.162, "energy_above_hull_meV_per_atom": 106, "cohesive_energy_eV_per_atom": 5.28, "band_gap_eV": 0.0, "states_at_fermi_level_per_eV_per_atom": 0.29, "unenhanced_sommerfeld_coefficient_mJ_per_K2_per_mol_of_atoms": 0.68, "density_g_per_cm3": 2.59, "volume_Å3_per_atom": 13.61, "magnetic_order": "antiferromagnetic", "kind_of_order_is_decided_in_this_method": false, "net_moment_μB_per_formula_unit": 0.0, "dimensions_of_bonding": 2, "is_polar": false, "nearest_neighbours_Å": {"P–O": 1.45, "V–O": 1.82}, "neighbours": {"V": "6 O (2 at 1.82, 2 at 1.94 and 2 at 1.97 Å) [VO₆ octahedron]", "P1, P2 and P3": "4 O at 1.45 to 1.64 Å", "O1, O3 and O7": "1 P at 1.45 to 1.50 Å", "O2, O5 and O9": "2 P at 1.57 to 1.64 Å (131 to 137° apart)", "O4, O6 and O8": "1 P at 1.50 to 1.55 Å and 1 V at 1.82 to 1.97 Å (P–O–V 129 to 144°)"}, "lowest_mixture_of_other_formulas": [{"formula": "P2O5", "space_group": "Pnma", "share_of_atoms": 0.667, "formation_energy_eV_per_atom": -2.163, "structure_is_from": "the Materials Project"}, {"formula": "VO(PO4)", "space_group": "P4/n", "share_of_atoms": 0.333, "formation_energy_eV_per_atom": -2.477, "structure_is_from": "the Materials Project"}], "energy_above_that_mixture_meV_per_atom": 106}, "structure": {"cell": {"a": 5.061, "b": 13.468, "c": 8.599, "beta": 102.86}, "sites": [["V", "2a", 0, 0, 0], ["P", "2e", 0.0351, 0.25, 0.4838], ["P", "4f", 0.1606, 0.0739, 0.679], ["P", "4f", 0.5017, 0.1408, 0.9842], ["O", "2e", 0.322, 0.25, 0.4652], ["O", "2e", 0.4434, 0.25, 0.0346], ["O", "2e", 0.8437, 0.25, 0.3241], ["O", "4f", 0.0087, 0.5314, 0.2072], ["O", "4f", 0.0271, 0.6607, 0.408], ["O", "4f", 0.1987, 0.6229, 0.9784], ["O", "4f", 0.2814, 0.0065, 0.584], ["O", "4f", 0.3379, 0.0722, 0.0638], ["O", "4f", 0.3912, 0.1399, 0.7987]], "relaxed_in": "r²SCAN+rVV10", "before_relaxation": {"source": "a calculated one from the Alexandria database", "space_group": "P2_1/m", "cell": {"a": 5.212, "b": 13.711, "c": 9.064, "beta": 102}, "sites": [["V", "2a", 0, 0, 0], ["P", "2e", 0.0228, 0.25, 0.505], ["P", "4f", 0.1633, 0.0739, 0.6908], ["P", "4f", 0.4966, 0.1404, 0.9804], ["O", "2e", 0.2893, 0.25, 0.4635], ["O", "2e", 0.4486, 0.25, 0.027], ["O", "2e", 0.8238, 0.25, 0.3574], ["O", "4f", 0.0028, 0.5307, 0.201], ["O", "4f", 0.0223, 0.6615, 0.3883], ["O", "4f", 0.212, 0.6209, 0.9837], ["O", "4f", 0.2759, 0.0097, 0.5932], ["O", "4f", 0.3293, 0.0763, 0.0583], ["O", "4f", 0.3907, 0.1386, 0.8031]]}}, "notes_on_the_results": {"notes": ["Through its 6 O, V shares corners with 6 P. Through its 4 O, P1 shares corners with 2 P (P–O–P 131°). Through its 4 O, P2 shares corners with 1 V and 2 P (P–O–P 131 to 133°). Through its 4 O, P3 shares corners with 2 V and 2 P (P–O–P 133 to 137°).", "The strongest bonds, judged by their lengths, form layers, and the shortest contact between those is O–O at 2.84 Å.", "No other structure of this formula was found to lie lower.", "The magnetic order is undecided, since the lowest states are too close to rank with confidence.", "Any gap is under 0.05 eV. Its Fermi level lies about 0.3 eV above a gap of about 0.4 eV, with 4 electrons between them for every 84 atoms, and less than 0.1 eV below a gap of about 0.8 eV, with 4 holes between them for every 84 atoms."]}, "run_times": {"relaxation_and_ground_state": ["The learned potential PET-OMat, first guess at the structure, which DFT may not use (42 atoms): 20 s on 4 vCPUs (AMD EPYC).", "r²SCAN+rVV10 single point, 17 runs: from 12 s (42 atoms, 48 k-points, light settings) to 70 s (84 atoms, 32 k-points, spin-polarised, light settings) on 16 vCPUs (AMD EPYC), summing to 12 min.", "r²SCAN+rVV10 relaxation, 6 runs: from 25 s (42 atoms, 80 k-points, 2 steps) to 3.9 min (42 atoms, 64 k-points, spin-polarised, 19 steps) on 16 vCPUs (AMD EPYC), summing to 11 min.", "r²SCAN+rVV10 single point with band energies (84 atoms, 90 k-points, bands at 98 k-points, spin-polarised): 4.3 min on 16 vCPUs (AMD EPYC).", "Together these used 7.3 vCPU-hours."]}}